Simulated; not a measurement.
{"formula": "LaLuNi2Al4", "space_group": "Amm2", "property": "relaxed structure and formation energy", "method": {"name": "r²SCAN", "program": "dft", "known_error": "On alloys and other crystals with few anions or none in our tests, it missed measured formation enthalpies by 0.05 eV per atom and volumes by 1.5% on average. Its competing phases and elements may have used any of our builds. Put on one zero, their energies agreed within 0.13 meV per atom in nine of ten, but about one magnetic run in fifty ended in another state."}, "notes": ["A learned potential took the relaxation's first steps, and DFT finished it. No distortion of lower symmetry was looked for, except any that an order of spins or orbitals brings, so the crystal may be unstable against one.", "The hull is built from a list of measured and predicted phases of these elements, in the same method. Most of those were relaxed by a learned potential and then loosely by DFT, which in a few left the potential's cell as it was.", "In our tests the cohesive energies of 22 transition metals missed by 0.4 eV per atom on average, and a compound carries its elements' errors in proportion.", "The states at the Fermi level are averaged over about 0.1 eV.", "A label such as Ni1 counts that element's sites, in the structure's order.", "Our list of phases has no other structure of this formula, so none was compared."], "structure": {"cell": {"a": 6.943, "b": 4.04, "c": 10.483}, "sites": [["La", "2a", 0, 0, 0], ["Lu", "2b", 0.5, 0, 0.1115], ["Ni", "2a", 0, 0, 0.276], ["Ni", "2b", 0.5, 0, 0.8408], ["Al", "4c", 0.2008, 0, 0.7203], ["Al", "4c", 0.3122, 0, 0.3872]], "relaxed_in": "r²SCAN", "before_relaxation": {"source": "a calculated one from the Open Quantum Materials Database", "space_group": "Amm2", "cell": {"a": 6.978, "b": 4.107, "c": 10.244}, "sites": [["La", "2a", 0, 0, 0], ["Lu", "2b", 0.5, 0, 0.1208], ["Ni", "2a", 0, 0, 0.2764], ["Ni", "2b", 0.5, 0, 0.8444], ["Al", "4c", 0.2027, 0, 0.7166], ["Al", "4c", 0.3124, 0, 0.3996]]}}, "values": {"formation_energy_eV_per_atom": -0.601, "energy_above_hull_meV_per_atom": 45, "cohesive_energy_eV_per_atom": 4.59, "band_gap_eV": 0.0, "states_at_fermi_level_per_eV_per_atom": 0.48, "unenhanced_sommerfeld_coefficient_mJ_per_K2_per_mol_of_atoms": 1.14, "density_g_per_cm3": 6.09, "volume_Å3_per_atom": 18.38, "magnetic_order": "none", "dimensions_of_bonding": 3, "is_polar": true, "nearest_neighbours_Å": {"Ni–Al": 2.43, "Lu–Ni": 2.84, "La–Ni": 2.89}, "neighbours": {"La": "3 Ni (1 at 2.89 and 2 at 3.10 Å), 10 Al (4 at 3.19, 2 at 3.25 and 4 at 3.37 Å), 2 Lu at 3.66 Å and 2 La at 4.04 Å [2 more Ni at 3.85 Å]", "Lu": "3 Ni (1 at 2.84 and 2 at 3.14 Å), 10 Al (4 at 3.11, 2 at 3.17 and 4 at 3.36 Å) and 2 La at 3.66 Å", "Ni1": "6 Al (2 at 2.46 and 4 at 2.52 Å) and 3 La (1 at 2.89 and 2 at 3.10 Å)", "Ni2": "6 Al (2 at 2.43 and 4 at 2.45 Å) and 3 Lu (1 at 2.84 and 2 at 3.14 Å)", "Al1": "3 Ni (1 at 2.43 and 2 at 2.52 Å), 3 Al (2 at 2.78 and 1 at 2.79 Å), 2 Lu at 3.11 Å and 3 La (1 at 3.25 and 2 at 3.37 Å)", "Al2": "3 Ni (2 at 2.45 and 1 at 2.46 Å), 3 Al (1 at 2.61 and 2 at 2.78 Å), 3 Lu (1 at 3.17 and 2 at 3.36 Å) and 2 La at 3.19 Å"}, "lowest_mixture_of_other_formulas": [{"formula": "LaNiAl2", "space_group": "Cmcm", "share_of_atoms": 0.5, "formation_energy_eV_per_atom": -0.611, "structure_is_by_analogy": true}, {"formula": "LuNiAl2", "space_group": "Cmcm", "share_of_atoms": 0.5, "formation_energy_eV_per_atom": -0.683, "structure_is_from": "the Materials Project"}], "energy_above_that_mixture_meV_per_atom": 45}, "notes_on_the_results": {"notes": ["The formation energy is relative to double hcp La, hcp Lu (ferromagnetic in r²SCAN, unlike the real metal; the moments lower that metal by about 25 meV per Lu atom), ferromagnetic fcc Ni and fcc Al.", "No lower state came from starting with parallel spins."]}, "run_times": {"relaxation_and_ground_state": ["The learned potential PET-OMat, first guess at the structure, which DFT may not use (8 atoms): 8 s on 4 vCPUs (Intel Xeon).", "r²SCAN single point, 5 runs (8 atoms): from 16 s (240 k-points, light settings) to 62 s (240 k-points, spin-polarised, light settings) on 4 vCPUs (Intel Xeon), summing to 3.6 min.", "r²SCAN relaxation, 2 runs (8 atoms): 17 s (300 k-points, 6 steps) and 20 s (576 k-points, 4 steps) on 16 vCPUs (Intel Xeon).", "r²SCAN single point with band energies (8 atoms, 288 k-points, bands at 244 k-points): 14 s on 16 vCPUs (Intel Xeon).", "Together these used 29 vCPU-minutes."]}}